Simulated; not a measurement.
{"material": "amorphous As₄₂Te₃₉Se₁₉", "nominal_atomic_percent": {"As": 42.0, "Se": 19.0, "Te": 39.0}, "how_its_cells_were_made": "A learned potential (a NEP) cooled 6 melts of about 100 atoms (starting temperature 1200 K) at 0.7 K/ps, under 0.3 GPa, and another, PET-MAD, annealed them. VASP, in r²SCAN+rVV10 without spin, then relaxed each glass's atoms and volume at 0 K. The melts were cooled under a load, which was chosen to bring six trial glasses near their measured densities. So fast a quench leaves more disorder than a real glass has, and the composition may really crystallise or unmix.", "cell": "Number 2 of 6. One cell's values scatter about the glass's.", "atoms_in_the_cell": {"As": 42, "Se": 19, "Te": 39}, "structure": {"method": "A learned potential's quench, last relaxed in r²SCAN+rVV10 by our DFT code.", "cubic_cell_side_angstrom": 14.527, "positions_angstrom": {"As": [[8.55, 7.15, 3.58], [0.34, 6.08, 1.12], [8.28, 9.53, 1.16], [10.5, 11.01, 12.98], [6.66, 10.24, 8.02], [7.15, 10.79, 4.15], [12.08, 0.35, 11.07], [14.2, 8.28, 7.05], [13.55, 11.12, 3.61], [1.56, 9.65, 8.06], [12.01, 6.06, 3.29], [13.79, 14.43, 2.38], [11.14, 7.42, 0.65], [7.25, 11.69, 1.86], [3.2, 9.86, 12.31], [2.83, 2.59, 10.42], [9.98, 7.59, 13.01], [1.56, 4.78, 7.32], [10.8, 3.84, 3.01], [5.16, 10.48, 1.2], [4.86, 7.91, 9.34], [10.12, 0.3, 14.22], [13.96, 11.75, 7.2], [8.52, 9.57, 13.21], [7.91, 1.92, 8.14], [5.32, 2.28, 10.63], [7.54, 5.9, 9.76], [0.12, 6.42, 13.2], [11.73, 8.99, 11.91], [0.45, 10.5, 10.16], [14.36, 1.35, 11.12], [8.26, 13.42, 11.25], [9.26, 5.99, 1.48], [0.8, 7.79, 4.84], [2.17, 4.43, 1.57], [0.58, 3.05, 3.04], [0.19, 14.11, 4.72], [5.96, 6.31, 7.8], [9.62, 0.59, 5.11], [2.18, 12.3, 10.39], [6.26, 12.81, 5.39], [11.0, 2.58, 11.26]], "Se": [[8.66, 0.58, 2.87], [5.53, 10.41, 12.33], [13.04, 11.68, 9.44], [13.91, 12.26, 1.38], [9.92, 11.75, 10.75], [10.67, 7.35, 4.81], [8.42, 13.08, 13.64], [13.89, 8.76, 3.13], [2.13, 11.26, 13.91], [12.63, 9.93, 6.3], [8.74, 1.87, 11.51], [12.71, 13.44, 6.02], [7.61, 1.78, 5.73], [12.18, 14.02, 13.34], [4.88, 11.49, 6.89], [1.52, 0.9, 2.13], [3.49, 4.01, 8.59], [2.74, 4.28, 12.16], [5.6, 6.41, 11.1]], "Te": [[14.18, 4.34, 9.23], [13.0, 6.75, 10.19], [11.36, 2.63, 8.61], [3.6, 7.63, 13.75], [2.16, 13.84, 8.27], [8.32, 4.87, 4.89], [2.27, 7.4, 9.3], [4.41, 3.02, 4.34], [13.75, 8.93, 13.62], [14.02, 5.44, 4.85], [10.86, 6.89, 8.3], [5.71, 12.49, 10.74], [12.54, 4.84, 13.13], [3.69, 5.7, 4.8], [4.5, 9.35, 3.52], [14.39, 0.88, 8.54], [6.98, 8.21, 6.34], [1.9, 2.68, 14.11], [9.65, 11.41, 4.87], [3.7, 12.62, 1.13], [9.9, 0.23, 8.3], [8.94, 8.17, 9.75], [5.69, 0.59, 8.66], [4.4, 13.87, 3.95], [5.42, 0.71, 12.74], [7.18, 6.59, 14.52], [1.58, 2.6, 5.66], [12.58, 3.24, 0.96], [10.8, 9.79, 1.72], [1.4, 11.8, 4.47], [8.84, 11.68, 7.51], [1.83, 8.26, 1.26], [11.8, 2.25, 4.89], [8.11, 4.13, 13.09], [1.02, 13.77, 12.22], [6.71, 3.78, 2.82], [5.38, 6.64, 2.66], [5.7, 3.14, 14.11], [10.51, 13.57, 2.01]]}}, "density": {"method": "The volume that VASP's r²SCAN+rVV10 gave after the learned potential's quench.", "known_error": "It was about 4% under the measured density in 32 chalcogenide glasses and films.", "g_per_cm3": 5.21}, "thermal_conductivity": {"method": "Calculated by the harmonic theory of Allen and Feldman, in r²SCAN+rVV10 without spin, by our plane-wave PAW DFT code. That relaxed the cell's atoms again at its volume, to 0.003 eV/Å, and found its force constants by perturbation theory, at 300 eV and Γ. They were interpolated to 4×4×4 wavevectors. The long-ranged forces of the Born charges are left out in this cell, where the filled and empty levels at that k-point, which may be a defect's, lie within 0.5 eV, and the levels there are smeared by 0.05 eV. A mode's diffusivity sums its couplings to the others by the heat flux, and we gave that sum's delta function a Gaussian's standard deviation of 0.32 meV, which is four spacings of the lower half of the modes. The modes have Bose–Einstein statistics, and the structure is frozen at every temperature. Anharmonicity, the long free paths of sound waves, any electrons' heat and a film's interfaces are left out.", "known_error": "It usually reads low, and it failed its check on changes. For about 35 chalcogenide glasses and films at room temperature, it gave a median of about 0.75 of the measured value, and 0.6 to 1.15 for eight in ten. Most bulk selenides read about 0.7, as did Ge₂Sb₂Te₅, the best-measured film, while one laboratory's films and two Te-rich glasses mostly read high. It followed the changes among bulk Ge–Ga–Se glasses, but among like tellurides it did worse than assuming none. Other temperatures are unchecked, and many such glasses soften or crystallise below 600 K.", "at_300_k_w_per_m_k": 0.149, "along_x_y_and_z_at_300_k_w_per_m_k": [0.146, 0.147, 0.155], "by_temperature_w_per_m_k": {"100 K": 0.139, "150 K": 0.145, "200 K": 0.147, "250 K": 0.148, "300 K": 0.149, "400 K": 0.15, "500 K": 0.15, "600 K": 0.15}}, "run_times": ["r²SCAN+rVV10 relaxation, perturbation theory and Allen–Feldman sums in our DFT code (100 atoms): 1,214 s on 16 vCPUs (AMD EPYC)."]}